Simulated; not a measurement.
{"formula": "NaZn3(H2AsO4)(AsO4)2", "space_group": "C2/c", "property": "band gap under pressure", "method": {"name": "r²SCAN, from cells of slightly less and more volume with the shape and atoms relaxed, at 0 K", "program": "dft", "known_error": "In our tests of r²SCAN on nine mostly stiff crystals without moments, the gap's dE/d ln V was on average 1.0 eV from the measured one and its dE/dP 7 meV per GPa, though a soft crystal's error per GPa can be many times that."}, "notes": ["The remaining notes are on the crystal's structure and ground state.", "The gap in r²SCAN is typically 20 to 30% too narrow, by our tests."], "caution": "Some of these results are doubtful; see the notes after them.", "structure": {"cell": {"a": 12.019, "b": 12.341, "c": 6.763, "beta": 112.65}, "sites": [["Na", "4e", 0, 0.0137, 0.25], ["Zn", "4e", 0, 0.2877, 0.25], ["Zn", "8f", 0.2028, 0.1589, 0.1159], ["H", "8f", 0.1101, 0.482, 0.7952], ["As", "4e", 0, 0.6896, 0.25], ["As", "8f", 0.2219, 0.1157, 0.6151], ["O", "8f", 0.0334, 0.2381, 0.9752], ["O", "8f", 0.1157, 0.3967, 0.7675], ["O", "8f", 0.1299, 0.4086, 0.3332], ["O", "8f", 0.1482, 0.0028, 0.0973], ["O", "8f", 0.1511, 0.1769, 0.374], ["O", "8f", 0.211, 0.1905, 0.8161]], "relaxed_in": "r²SCAN", "starting_structure": "a calculated one from the Materials Cloud three-dimensional crystals database, as copied in the data set Massive Atomic Diversity"}, "values": {"gap_slope_with_pressure_meV_per_GPa": 34.5, "gap_slope_with_log_volume_eV": -3.8, "least_direct_gap_slope_with_log_volume_eV": -3.87, "hydrostatic_bulk_modulus_GPa": 110}, "ground_state": {"method": "r²SCAN", "program": "dft", "energy_above_hull_meV_per_atom": 0, "band_gap_eV": 3.25, "magnetic_order": "none"}, "notes_on_the_results": {"notes": ["With 2% less and more volume (steps of 0.02 in ln V), and the shape and atoms relaxed, the pressure changes by +2.32 and −2.07 GPa, which is a bulk modulus of 110 GPa. Each 1% of volume changes a by 0.44%, b by 0.27% and c by 0.33%, and the angles too.", "The r²SCAN gap changes by +74 meV when squeezed and by −77 meV when stretched, so dE/d ln V is −3.80 eV and dE/dP is 34.5 meV per GPa.", "The least direct gap changes by +77 meV when squeezed and by −78 meV when stretched, so its dE/d ln V is −3.87 eV and its dE/dP is 35.2 meV per GPa.", "A small strain leads to a lower energy, so the structure may be unstable, and these results are for it with its symmetry kept."]}, "run_times": {"this_property": ["r²SCAN relaxation in a fixed cell, 7 runs (42 atoms, 90 k-points): from 21 s (2 steps) to 60 s (8 steps) on 16 vCPUs, summing to 5.3 min.", "r²SCAN single point with band energies, 3 runs (42 atoms, 24 k-points, bands at 52 k-points): 14 to 40 s each on 16 vCPUs, summing to 81 s.", "Together these used 1.8 vCPU-hours."]}}